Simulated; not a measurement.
{"series": "Au adatoms at steps of Zn", "what_changes": "the step", "about": "These values are gathered from the members' own records, and the series may have further members that aren't given here. A pair of members is compared in the methods that have both. The methods disagree on it if two put it in opposite orders, each by more than any stated margin, and it's otherwise too close to tell if one is within that margin. Signs are counted likewise. A percentage is null where the mean size is within the margin. Agreement between methods doesn't show that they're right.", "quantities": [{"quantity": "barrier for hopping along the step's foot, in eV", "methods_and_checks": ["Plane-wave PAW in the DFT code. Sites and paths were searched on a learned potential that was corrected to each member's first method, and were converged in every semilocal one, while any hybrid's values are single points. The steps lie only four to six rows apart, and wider terraces weren't tried. That, the slab's thinness and its k-mesh can each move a small value by a large part of itself. A barrier for hopping is the highest saddle on the lowest route that was found from the adatom's lowest site to a copy of it, less that site's energy. Against 5 measured barriers along steps, r²SCAN+rVV10's median error is 35% (0.27 eV), and against 10 measured Ehrlich–Schwoebel barriers it is 0.15 eV (120% of their mean size), with 0.68 eV the worst. PBEsol's are 39% and 136%, and RPBE's 30% and 98%. Always guessing the median measured value would err by 18% and 0.05 eV (44%), so both miss our marks. It was noticed afterwards that one measured descent probably counts from a trap at the step's brink. Counted so, r²SCAN+rVV10's median error falls to 0.10 eV (85%), which still misses. Real steps have kinks, at which descent can be easier."], "members": [{"member": "a B step (with a triangular microfacet) of Zn(0001)", "note": "Its own record lists a doubt, and the adatom is only metastable on the surface.", "r²SCAN+rVV10": 0.369, "PBEsol": 0.372, "RPBE": 0.346}, {"member": "an A step (with a square microfacet) of Zn(0001)", "note": "Its own record lists a doubt.", "r²SCAN+rVV10": 0.377, "PBEsol": 0.348, "RPBE": 0.303}], "agreement": {"margin": 0.02, "all methods": {"on_each_member's_sign": {"agree": 2, "disagree": 0}, "on_each_pair's_order": {"agree": 0, "disagree": 0, "too_close_to_tell": 1}}, "PBEsol against r²SCAN+rVV10": {"on_each_member's_sign": {"agree": 2, "disagree": 0}, "on_each_pair's_order": {"agree": 0, "disagree": 0, "too_close_to_tell": 1}, "mean_difference": -0.013, "mean_absolute_difference_as_percent_of_the_mean_size": 4.3, "mean_absolute_difference_in_changes_between_members_as_percent_of_their_mean_size": null}, "RPBE against r²SCAN+rVV10": {"on_each_member's_sign": {"agree": 2, "disagree": 0}, "on_each_pair's_order": {"agree": 0, "disagree": 0, "too_close_to_tell": 1}, "mean_difference": -0.0485, "mean_absolute_difference_as_percent_of_the_mean_size": 13.0, "mean_absolute_difference_in_changes_between_members_as_percent_of_their_mean_size": null}}}, {"quantity": "Ehrlich–Schwoebel barrier, by a hop, in eV", "methods_and_checks": ["Plane-wave PAW in the DFT code. Sites and paths were searched on a learned potential that was corrected to each member's first method, and were converged in every semilocal one, while any hybrid's values are single points. The steps lie only four to six rows apart, and wider terraces weren't tried. That, the slab's thinness and its k-mesh can each move a small value by a large part of itself. An Ehrlich–Schwoebel barrier is the descent's saddle less that of the terrace's hop. Against 5 measured barriers along steps, r²SCAN+rVV10's median error is 35% (0.27 eV), and against 10 measured Ehrlich–Schwoebel barriers it is 0.15 eV (120% of their mean size), with 0.68 eV the worst. PBEsol's are 39% and 136%, and RPBE's 30% and 98%. Always guessing the median measured value would err by 18% and 0.05 eV (44%), so both miss our marks. It was noticed afterwards that one measured descent probably counts from a trap at the step's brink. Counted so, r²SCAN+rVV10's median error falls to 0.10 eV (85%), which still misses. Real steps have kinks, at which descent can be easier."], "members": [{"member": "a B step (with a triangular microfacet) of Zn(0001)", "note": "Its own record lists a doubt, and the adatom is only metastable on the surface.", "r²SCAN+rVV10": -0.179, "PBEsol": -0.134, "RPBE": -0.195}, {"member": "an A step (with a square microfacet) of Zn(0001)", "note": "Its own record lists a doubt.", "r²SCAN+rVV10": -0.175, "PBEsol": -0.137, "RPBE": -0.157}], "agreement": {"margin": 0.02, "all methods": {"on_each_member's_sign": {"agree": 2, "disagree": 0}, "on_each_pair's_order": {"agree": 0, "disagree": 0, "too_close_to_tell": 1}}, "PBEsol against r²SCAN+rVV10": {"on_each_member's_sign": {"agree": 2, "disagree": 0}, "on_each_pair's_order": {"agree": 0, "disagree": 0, "too_close_to_tell": 1}, "mean_difference": 0.0415, "mean_absolute_difference_as_percent_of_the_mean_size": 23.4, "mean_absolute_difference_in_changes_between_members_as_percent_of_their_mean_size": null}, "RPBE against r²SCAN+rVV10": {"on_each_member's_sign": {"agree": 2, "disagree": 0}, "on_each_pair's_order": {"agree": 0, "disagree": 0, "too_close_to_tell": 1}, "mean_difference": 0.001, "mean_absolute_difference_as_percent_of_the_mean_size": 9.6, "mean_absolute_difference_in_changes_between_members_as_percent_of_their_mean_size": null}}}, {"quantity": "Ehrlich–Schwoebel barrier, by exchange, in eV", "methods_and_checks": ["Plane-wave PAW in the DFT code. Sites and paths were searched on a learned potential that was corrected to each member's first method, and were converged in every semilocal one, while any hybrid's values are single points. The steps lie only four to six rows apart, and wider terraces weren't tried. That, the slab's thinness and its k-mesh can each move a small value by a large part of itself. An Ehrlich–Schwoebel barrier is the descent's saddle less that of the terrace's hop. Against 5 measured barriers along steps, r²SCAN+rVV10's median error is 35% (0.27 eV), and against 10 measured Ehrlich–Schwoebel barriers it is 0.15 eV (120% of their mean size), with 0.68 eV the worst. PBEsol's are 39% and 136%, and RPBE's 30% and 98%. Always guessing the median measured value would err by 18% and 0.05 eV (44%), so both miss our marks. It was noticed afterwards that one measured descent probably counts from a trap at the step's brink. Counted so, r²SCAN+rVV10's median error falls to 0.10 eV (85%), which still misses. Real steps have kinks, at which descent can be easier."], "members": [{"member": "a B step (with a triangular microfacet) of Zn(0001)", "note": "Its own record lists a doubt, and the adatom is only metastable on the surface.", "r²SCAN+rVV10": -0.207, "PBEsol": -0.206, "RPBE": -0.177}, {"member": "an A step (with a square microfacet) of Zn(0001)", "note": "Its own record lists a doubt.", "r²SCAN+rVV10": -0.183, "PBEsol": -0.173, "RPBE": -0.13}], "agreement": {"margin": 0.02, "all methods": {"on_each_member's_sign": {"agree": 2, "disagree": 0}, "on_each_pair's_order": {"agree": 1, "disagree": 0}}, "PBEsol against r²SCAN+rVV10": {"on_each_member's_sign": {"agree": 2, "disagree": 0}, "on_each_pair's_order": {"agree": 1, "disagree": 0}, "mean_difference": 0.0055, "mean_absolute_difference_as_percent_of_the_mean_size": 2.8, "mean_absolute_difference_in_changes_between_members_as_percent_of_their_mean_size": 37.5}, "RPBE against r²SCAN+rVV10": {"on_each_member's_sign": {"agree": 2, "disagree": 0}, "on_each_pair's_order": {"agree": 1, "disagree": 0}, "mean_difference": 0.0415, "mean_absolute_difference_as_percent_of_the_mean_size": 21.3, "mean_absolute_difference_in_changes_between_members_as_percent_of_their_mean_size": 95.8}}}, {"quantity": "energy at the step's foot, from the terrace, in eV", "methods_and_checks": ["Plane-wave PAW in the DFT code. Sites and paths were searched on a learned potential that was corrected to each member's first method, and were converged in every semilocal one, while any hybrid's values are single points. The steps lie only four to six rows apart, and wider terraces weren't tried. That, the slab's thinness and its k-mesh can each move a small value by a large part of itself. It is negative where the step's foot binds the adatom more strongly than the terrace does. It wasn't checked against measurements."], "members": [{"member": "a B step (with a triangular microfacet) of Zn(0001)", "note": "Its own record lists a doubt, and the adatom is only metastable on the surface."}, {"member": "an A step (with a square microfacet) of Zn(0001)", "note": "Its own record lists a doubt.", "r²SCAN+rVV10": -1.079, "PBEsol": -1.067, "RPBE": -0.725}]}, {"quantity": "adsorption energy at the step's foot, in eV", "methods_and_checks": ["Plane-wave PAW in the DFT code. Sites and paths were searched on a learned potential that was corrected to each member's first method, and were converged in every semilocal one, while any hybrid's values are single points. The steps lie only four to six rows apart, and wider terraces weren't tried. That, the slab's thinness and its k-mesh can each move a small value by a large part of itself. An adsorption energy is from the clean slab and the free atom, and is negative where the atom binds. Against 26 measured adsorption energies of metal atoms, nearly all on metals, r²SCAN+rVV10's median error is 26% (0.53 eV; always guessing the measured median gives 15%), and it binds too strongly in 21. That misses our mark of 10%."], "members": [{"member": "a B step (with a triangular microfacet) of Zn(0001)", "note": "Its own record lists a doubt, and the adatom is only metastable on the surface.", "r²SCAN+rVV10": -3.746, "PBEsol": -3.716, "RPBE": -2.629}, {"member": "an A step (with a square microfacet) of Zn(0001)", "note": "Its own record lists a doubt.", "r²SCAN+rVV10": -3.891, "PBEsol": -3.828, "RPBE": -2.784}], "agreement": {"margin": 0.02, "all methods": {"on_each_member's_sign": {"agree": 2, "disagree": 0}, "on_each_pair's_order": {"agree": 1, "disagree": 0}}, "PBEsol against r²SCAN+rVV10": {"on_each_member's_sign": {"agree": 2, "disagree": 0}, "on_each_pair's_order": {"agree": 1, "disagree": 0}, "mean_difference": 0.0465, "mean_absolute_difference_as_percent_of_the_mean_size": 1.2, "mean_absolute_difference_in_changes_between_members_as_percent_of_their_mean_size": 22.8}, "RPBE against r²SCAN+rVV10": {"on_each_member's_sign": {"agree": 2, "disagree": 0}, "on_each_pair's_order": {"agree": 1, "disagree": 0}, "mean_difference": 1.11, "mean_absolute_difference_as_percent_of_the_mean_size": 29.1, "mean_absolute_difference_in_changes_between_members_as_percent_of_their_mean_size": 6.9}}}]}